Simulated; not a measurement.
{"material": "amorphous Sn₆₈In₁₅Ge₁₂Si₅ oxide", "family": "amorphous oxide semiconductors", "design": {"base": "Sn", "second": "Si", "second_percent": 5, "third": "Ge", "third_percent": 12, "fourth": "In", "fourth_percent": 15}, "nominal_atomic_percent": {"Ge": 4.1, "In": 5.13, "O": 65.81, "Si": 1.71, "Sn": 23.25}, "method": "One cell of this glass, which learned potentials quenched from the melt and DFT then relaxed. One cell's values scatter about the glass's. Springs kept the hot anions from pairing. So fast a quench leaves more disorder than a real glass has, and the composition may really crystallise or unmix. VASP then calculated the cells in r²SCAN+rVV10 at one k-point, without spin. A cell counts as relaxed if no force is over 0.15 eV/Å. A learned potential proposes how the ions follow a strain or a field, and directions in which it slides are pinned. That can leave one cell's modulus a fifth too high. The moduli are Voigt's averages, an upper bound. Neighbours are counted within 1.32 times the cation's usual distance to its three nearest anions, and their means are over the cations. The mean bond length averages each kind of bond's median. The formation energy is from the elements' crystals and molecules, whose runs had their own cutoff and k-meshes, with no correction. The electrons' responses are plain r²SCAN's. ε∞ is from our DFT code, by perturbation theory on a 3×3×3 mesh, with the cells as VASP had relaxed them. The ions' part of κ is VASP's, with Born charges from a finite field at one k-point. The spectrum is VASP's, of independent electrons on a 3×3×3 mesh, with the empty bands raised by HSE06's shift. Tauc's line is fitted where α is 30,000 to 200,000 per cm, and no gap is given where it ends well below the cells' lowest transitions. The index is at 633 nm, from our DFT code's ε∞, with that spectrum's dispersion.", "check_against_measurements": {"summary": "Against measurements on dense films and bulk glasses of oxides and oxynitrides, this method's mean error, and its root-mean-square error in a change, were: density 1% low and 5% (45 cases); Young's modulus 18% low and 21% (29 cases); index 1% high and 3% (34 cases); dielectric constant κ 3% low and 37% (76 cases); Tauc gap 13% low and 23% (31 cases, and 1 with no value). Over amorphous materials of all sorts, they were 1% high and 2% for 50 bond lengths, and 1% high and 13% for 53 coordination numbers. No formation energy or thermal conductivity was compared. Those cases had ε∞ from VASP's finite field at one k-point, so the index and κ with our DFT code's ε∞ haven't been compared with measurements.", "properties": {"density": {"bar": "met", "least_change_taken_as_resolved": "12%"}, "Young's modulus": {"bar": "missed, with an error in a change of 21% (23% among films), against a bar of 11% and 64% for predicting no change", "least_change_taken_as_resolved": "26%"}, "refractive index": {"bar": "missed, with an error in a change of 4.1% among films, against a bar of 3.5% and 19% for predicting no change", "least_change_taken_as_resolved": "7%"}, "dielectric constant κ": {"bar": "missed, with an error in a change of 37% (45% among films), against a bar of 15% and 90% for predicting no change", "least_change_taken_as_resolved": "57%"}, "mean bond length": {"bar": "missed, with an error in a change of 2.7% among films, against a bar of 2% and 22% for predicting no change", "least_change_taken_as_resolved": "4%"}, "mean coordination number": {"bar": "missed, with an error in a change of 13% (15% among films), against a bar of 10% and 69% for predicting no change", "least_change_taken_as_resolved": "17%"}}}, "atoms_in_the_cell": {"Ge": 4, "In": 6, "O": 67, "Si": 2, "Sn": 23}, "density_g_per_cm3": 6.218, "youngs_modulus_gpa": 109.088, "mean_coordination": 5.571, "mean_bond_length_angstrom": 2.033, "formation_energy_ev_per_atom": -1.808, "static_dielectric_constant": 14.123, "refractive_index": 2.074, "tauc_gap_ev": 2.538, "bulk_modulus_gpa": 92.692, "shear_modulus_gpa": 41.833, "electronic_dielectric_constant": 4.11, "hse06_gap_between_levels_at_gamma_ev": 2.473, "failures": [], "structure_from_the_learned_potential": {"cubic_cell_side_angstrom": 10.886, "positions_angstrom": {"Ge": [[6.816, 0.706, 4.992], [7.014, 6.204, 10.172], [7.592, 1.712, 9.206], [10.661, 4.889, 6.372]], "In": [[2.713, 0.731, 1.509], [6.13, 6.042, 5.566], [5.419, 2.962, 3.558], [6.227, 0.069, 1.374], [9.745, 1.03, 2.569], [3.442, 8.217, 7.233]], "O": [[7.006, 2.103, 0.03], [4.706, 9.632, 8.031], [6.639, 9.702, 4.899], [3.514, 9.679, 5.39], [8.548, 0.369, 5.538], [5.624, 4.101, 1.808], [8.228, 2.653, 2.33], [6.126, 0.939, 3.334], [1.944, 8.151, 9.104], [2.916, 3.771, 7.221], [8.924, 5.324, 3.095], [8.322, 10.276, 2.449], [4.669, 2.449, 9.048], [0.037, 10.206, 2.332], [0.45, 10.021, 5.092], [3.197, 4.68, 4.111], [1.551, 2.081, 5.419], [6.031, 6.886, 0.87], [6.612, 7.327, 3.76], [0.649, 5.016, 4.869], [1.999, 7.307, 5.917], [9.267, 7.992, 5.057], [3.859, 7.365, 3.115], [10.296, 8.901, 7.527], [10.455, 9.83, 10.311], [0.086, 3.763, 7.593], [9.044, 4.16, 5.979], [4.594, 1.428, 1.049], [10.469, 6.502, 7.04], [5.243, 0.953, 5.928], [1.264, 5.515, 2.423], [0.187, 0.794, 7.788], [3.05, 6.99, 0.231], [3.547, 6.337, 8.463], [8.743, 3.139, 9.393], [6.132, 7.264, 9.031], [6.35, 0.388, 9.015], [1.76, 0.179, 10.572], [8.921, 0.551, 9.036], [8.742, 7.616, 2.117], [4.714, 7.41, 5.794], [5.313, 9.392, 2.474], [10.885, 7.729, 0.733], [8.431, 7.646, 10.09], [10.46, 4.463, 0.735], [3.553, 2.121, 3.777], [7.772, 9.205, 7.803], [7.792, 6.264, 6.66], [9.943, 1.646, 0.569], [2.661, 9.359, 1.437], [2.204, 10.862, 3.446], [7.165, 2.498, 4.945], [3.455, 4.163, 10.517], [1.02, 8.076, 3.598], [1.294, 5.583, 9.83], [7.139, 2.36, 7.631], [2.893, 0.844, 7.256], [5.735, 4.578, 7.001], [4.949, 9.529, 10.771], [1.176, 2.557, 9.612], [10.492, 2.668, 3.684], [6.613, 4.709, 4.051], [7.503, 9.964, 0.035], [1.797, 2.724, 1.766], [8.343, 5.591, 8.964], [5.948, 4.668, 9.76], [7.913, 5.243, 0.643]], "Si": [[2.467, 6.655, 9.651], [0.994, 9.746, 3.561]], "Sn": [[8.77, 3.359, 0.492], [9.308, 10.614, 7.242], [1.381, 9.063, 10.846], [9.106, 8.943, 0.617], [4.343, 8.147, 1.191], [4.293, 4.419, 8.417], [1.494, 3.98, 0.137], [2.284, 6.432, 3.977], [4.777, 0.796, 7.899], [7.687, 4.278, 7.611], [0.187, 8.137, 5.809], [8.663, 3.57, 4.094], [6.891, 5.779, 2.345], [5.144, 3.132, 0.116], [1.518, 2.412, 7.489], [8.76, 7.411, 7.989], [1.677, 3.364, 3.799], [3.098, 0.743, 5.173], [10.345, 6.165, 1.888], [6.325, 9.234, 9.327], [4.908, 8.726, 4.298], [8.088, 8.762, 3.764], [10.87, 0.917, 9.838]]}}, "structure_relaxed_by_dft": {"cubic_cell_side_angstrom": 10.891, "positions_angstrom": {"Ge": [[6.819, 0.714, 4.995], [7.01, 6.205, 10.18], [7.593, 1.717, 9.21], [10.671, 4.903, 6.375]], "In": [[2.718, 0.725, 1.504], [6.129, 6.043, 5.567], [5.407, 2.974, 3.564], [6.234, 0.084, 1.381], [9.752, 1.029, 2.569], [3.449, 8.209, 7.241]], "O": [[7.002, 2.107, 0.03], [4.695, 9.637, 8.037], [6.64, 9.713, 4.899], [3.513, 9.685, 5.385], [8.558, 0.36, 5.541], [5.613, 4.114, 1.808], [8.232, 2.663, 2.327], [6.114, 0.952, 3.335], [1.956, 8.152, 9.133], [2.921, 3.757, 7.223], [8.939, 5.334, 3.105], [8.326, 10.291, 2.461], [4.688, 2.447, 9.044], [0.037, 10.203, 2.327], [0.472, 10.026, 5.097], [3.212, 4.677, 4.116], [1.545, 2.087, 5.419], [6.045, 6.904, 0.879], [6.618, 7.336, 3.759], [0.653, 5.029, 4.866], [2.001, 7.308, 5.927], [9.286, 8.003, 5.047], [3.86, 7.371, 3.122], [10.307, 8.915, 7.539], [10.449, 9.84, 10.32], [0.105, 3.785, 7.605], [9.055, 4.166, 5.981], [4.592, 1.43, 1.041], [10.467, 6.516, 7.043], [5.243, 0.956, 5.934], [1.281, 5.524, 2.427], [0.181, 0.795, 7.791], [3.101, 6.951, 0.232], [3.539, 6.326, 8.458], [8.766, 3.131, 9.402], [6.132, 7.275, 9.038], [6.354, 0.387, 8.999], [1.761, 0.179, 10.574], [8.921, 0.546, 9.056], [8.745, 7.627, 2.121], [4.715, 7.416, 5.797], [5.304, 9.412, 2.474], [0.005, 7.727, 0.731], [8.449, 7.637, 10.095], [10.466, 4.475, 0.747], [3.548, 2.12, 3.781], [7.775, 9.209, 7.811], [7.793, 6.282, 6.654], [9.964, 1.656, 0.578], [2.65, 9.341, 1.435], [2.212, 10.857, 3.438], [7.183, 2.503, 4.953], [3.447, 4.141, 10.519], [1.015, 8.069, 3.602], [1.292, 5.586, 9.847], [7.164, 2.358, 7.62], [2.884, 0.841, 7.258], [5.738, 4.577, 7.004], [4.937, 9.54, 10.774], [1.172, 2.557, 9.617], [10.5, 2.674, 3.681], [6.618, 4.71, 4.05], [7.494, 9.959, 0.042], [1.8, 2.727, 1.768], [8.34, 5.584, 8.965], [5.943, 4.672, 9.768], [7.907, 5.238, 0.644]], "Si": [[2.478, 6.648, 9.668], [0.998, 9.741, 3.556]], "Sn": [[8.781, 3.365, 0.49], [9.305, 10.622, 7.258], [1.368, 9.073, 10.851], [9.101, 8.94, 0.609], [4.347, 8.151, 1.192], [4.297, 4.413, 8.417], [1.49, 3.977, 0.136], [2.294, 6.432, 3.988], [4.769, 0.793, 7.898], [7.694, 4.28, 7.601], [0.192, 8.149, 5.823], [8.672, 3.574, 4.094], [6.896, 5.785, 2.345], [5.143, 3.137, 0.117], [1.509, 2.408, 7.491], [8.757, 7.413, 7.998], [1.677, 3.368, 3.793], [3.088, 0.741, 5.172], [10.364, 6.175, 1.901], [6.315, 9.248, 9.332], [4.912, 8.734, 4.299], [8.09, 8.771, 3.767], [10.87, 0.921, 9.845]]}}, "run_times": ["r²SCAN response to a field in our DFT code, 4 runs (97 to 102 atoms): 29 to 42 s each on one H100."]}